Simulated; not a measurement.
{"formula": "Pb5Ga2Cl12", "space_group": "C2/m", "property": "electric field gradients and quadrupole couplings", "method": {"name": "r²SCAN+rVV10", "program": "dft", "known_error": "In our tests on 74 crystals, 83 quadrupole couplings of various elements lay typically 10% from the measured ones, and within 25% four times in five, though small ones can be far off."}, "notes": ["The gradients are for atoms at rest. Vzz is the tensor's principal value of largest size. A coupling is the size of eQVzz/h, for the isotope's tabulated quadrupole moment Q (Stone, IAEA, INDC(NDS)-0833, 2021). A site's number counts its element's sites in the structure's order.", "Spin–orbit coupling is left out, which can move the gradients at and beside Pb. In our tests it moved some heavy elements' by next to nothing, and Bi's in Bi₂Se₃ by over half.", "We haven't compared a gradient at Pb1, Pb2 and Pb3 with measurement, so the known error doesn't cover it.", "The remaining notes are on the crystal's structure and ground state.", "Without spin–orbit coupling, the gap in r²SCAN+rVV10 of a compound of Pb, Bi or Po can be far wider than the real one, as it is in PbTe and Bi₂Te₃.", "With spin–orbit coupling a gap in r²SCAN+rVV10 is usually too narrow, so it needn't be nearer the real one than the gap without."], "caution": "Some of these results are doubtful; see the notes after them.", "values": {"sites": {"Pb1": {"Vzz_1e21_V_per_m2": -21.4, "asymmetry": 0.78}, "Pb2": {"Vzz_1e21_V_per_m2": 5.69, "asymmetry": 0.97}, "Pb3": {"Vzz_1e21_V_per_m2": -9.05, "asymmetry": 0.23}, "Ga": {"Vzz_1e21_V_per_m2": -2.67, "asymmetry": 0.33, "isotope": "69Ga", "quadrupole_coupling_size_MHz": 11.0, "highest_NQR_line_MHz": 5.61}, "Cl1": {"Vzz_1e21_V_per_m2": -7.47, "asymmetry": 0.99, "isotope": "35Cl", "quadrupole_coupling_size_MHz": 14.7, "highest_NQR_line_MHz": 8.5}, "Cl2": {"Vzz_1e21_V_per_m2": 10.2, "asymmetry": 0.01, "Vzz_axis": "towards a neighbouring Pb", "isotope": "35Cl", "quadrupole_coupling_size_MHz": 20.1, "highest_NQR_line_MHz": 10.1}, "Cl3": {"Vzz_1e21_V_per_m2": -3.37, "asymmetry": 0.72, "Vzz_axis": "at 60° to its shortest bond (to Pb)", "isotope": "35Cl", "quadrupole_coupling_size_MHz": 6.67, "highest_NQR_line_MHz": 3.61}, "Cl4": {"Vzz_1e21_V_per_m2": -5.0, "asymmetry": 0.65, "Vzz_axis": "at 55° to its shortest bond (to Ga)", "isotope": "35Cl", "quadrupole_coupling_size_MHz": 9.87, "highest_NQR_line_MHz": 5.27}}}, "structure": {"cell": {"a": 16.418, "b": 7.18, "c": 9.299, "beta": 104.49}, "sites": [["Pb", "2a", 0, 0, 0], ["Pb", "4i", 0.3174, 0, 0.1508], ["Pb", "4i", 0.3242, 0, 0.665], ["Ga", "4h", 0, 0.2742, 0.5], ["Cl", "4i", 0.0129, 0, 0.31], ["Cl", "4i", 0.4939, 0, 0.201], ["Cl", "8j", 0.1551, 0.2403, 0.0776], ["Cl", "8j", 0.1773, 0.2474, 0.6031]], "relaxed_in": "r²SCAN+rVV10", "starting_structure": "a calculated one from the Alexandria database"}, "ground_state": {"method": "r²SCAN+rVV10", "program": "dft", "energy_above_hull_meV_per_atom": 111, "magnetic_order": "none"}, "notes_on_the_results": {"notes": ["By Löwdin's projections, Cl1's p orbital along the axis of Vzz holds 1.93 electrons, and the two across it 1.75 each on average; Cl2's p orbital along the axis of Vzz holds 1.70 electrons, and the two across it 1.89 each on average; Cl4's p orbital along the axis of Vzz holds 1.87 electrons, and the two across it 1.78 each on average. These counts move charge from anions to cations, so they compare only between sites with like neighbours, and to about 0.03 electron. In our tests an imbalance of under 0.2 electron followed the gradient poorly.", "Where the asymmetry is near 1, Vzz's sign and axis say little."]}, "run_times": {"this_property": ["r²SCAN+rVV10 single point with electric field gradients (19 atoms, 100 k-points): 24 s on 16 vCPUs (Intel Xeon).", "r²SCAN+rVV10 single point (19 atoms, 100 k-points): 24 s on 16 vCPUs (Intel Xeon).", "Together these used 13 vCPU-minutes."]}}